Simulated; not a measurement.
{"property": "adsorption energy", "adsorbate": "OH", "adsorbate_name": "hydroxyl radical", "adsorbate_formula": "HO", "surface": "bare monoclinic ZrO₂(001)", "series": ["Adsorption of OHx on bare monoclinic ZrO₂(001), changing the number of H", "Adsorption of the radicals CH3, NH2, OH and F on bare monoclinic ZrO₂(001), changing the element", "Adsorption of OH on monoclinic ZrO₂(001), changing how the surface is ended"], "definition": "The energy of the slab with one adsorbate, less those of the relaxed clean slab and the free adsorbate, so that a negative one means binding. It has no zero-point, thermal or spin–orbit term.", "method": "Plane-wave PAW DFT, with a dipole correction and Gaussian smearing of 0.01 eV, extrapolated to none. r²SCAN+rVV10 relaxed the slabs at a cutoff of 570 eV with the Γ point. rev-vdW-DF2, RPBE-D3, HSE06-D3 and ωB97M-V are self-consistent single points on those structures, at 510 eV (570 for ωB97M-V). D3 is the dftd3 library's, with zero damping for RPBE and Becke–Johnson damping for HSE06. The free adsorbate is in a box, at Γ. The DFT code's cutoffs are the middle of a smooth edge, and its single points have its search for lower electronic states. Its runs with the adsorbate are spin-polarised, with the total moment held.", "slab": "The slab was cut from the bulk crystal, with 4 trilayers, of which the lowest is held. Its back is bare and relaxed. Its cell has 64 O and 32 Zr, and one adsorbate on one side, which is 0.93 per nm².", "search": "The learned potential PET-MAD with D3 proposed poses from 80 starts and 24 further moves. DFT took a few steps in 10 trials, and went on to relax 3. The search was for the whole molecule, and didn't look for its reactions, whose products may lie much lower. Starts were put in contact, so a barrier may lie between the gas and a structure here.", "known_errors": "Against 25 measured energies of small molecules on bare MgO, TiO₂ and ZnO, r²SCAN+rVV10 passed our check. It missed them by 0.12 eV on average (20% of their mean), always binding too strongly, and changes between like cases by 0.08 eV (23%). The other methods' errors in the energies were 9% in rev-vdW-DF2, 17% in RPBE-D3, 24% in HSE06-D3 and 19% in ωB97M-V. None of those adsorbates was a radical or a reactive fragment, so this case counts as unchecked. In 76 adsorptions of molecules on silicon and, less often, its oxide and nitride, mostly weak ones, the mean differences from our values corrected to CCSD(T) were 8% (0.05 eV) for r²SCAN+rVV10, 10% for rev-vdW-DF2, 12% for ωB97M-V, 15% for RPBE-D3 and 17% for HSE06-D3. In 70 random cases, two searches that were at least as thorough as this one differed by over 0.05 eV in five (by up to 1.2 eV, or about 50%), and in a sixth only one of them found a minimum with the molecule whole. So a lower structure is missed in a few per cent or more. In 25 cases, 1.3 to 2 times the area moved the energy by 0.02 eV on average (1%), and 0.19 at most. In 27 cases on nine crystalline faces, a slab half as thick again moved it by 0.01 eV on average (1%) and 0.08 at most, but on rutile TiO₂(110) the thickness moved it by up to 0.3 eV (12%).", "notes": ["The energies here count from a higher, metastable form."], "adsorption_energy_eV": {"r²SCAN+rVV10": -2.53, "rev-vdW-DF2": -2.49, "RPBE-D3": -2.09, "HSE06-D3": -2.37, "ωB97M-V": -2.4}, "agreement": "The 5 functionals agree on the sign. They span 0.44 eV, or 17% of r²SCAN+rVV10's value.", "in_r²SCAN+rVV10": {"geometry": {"about": "A bond here is a distance within 0.4 Å of the sum of two covalent radii, or 0.3 Å with H.", "binding": "Its O is bonded to 2 Zr of the surface. Within the slab 1 Zr–O bond opened and 1 Zr–O bond formed.", "bonds_to_the_surface": {"adsorbate O to surface Zr (which had bonds to 5 O)": {"ang": [2.18], "bond_index_ICOBI": [0.54]}, "adsorbate O to surface Zr (which had bonds to 6 O)": {"ang": [2.39], "bond_index_ICOBI": [0.36]}}, "height_of_its_lowest_O_over_the_outermost_O_ang": -0.08, "its_most_changed_bonds_free_and_adsorbed_ang": {"O–H": [[0.973, 0.967]]}, "largest_move_in_the_slab_but_for_H_ang": {"O": 2.39}, "shortest_distance_to_its_periodic_images_ang": 9.87}, "parts_of_the_energy_eV": {"straining_the_slab": 2.2, "straining_the_adsorbate": 0.01, "joining_the_two_in_those_shapes": -4.74}, "rVV10's_term_within_the_whole_eV": -0.14, "bader_charges_e": {"net_on_the_adsorbate's_atoms": -0.69, "at_its_closest_bonds_before_and_after": {"surface Zr (which had bonds to 5 O)": [2.61, 2.61], "adsorbate O": [-0.56, -1.28], "surface Zr (which had bonds to 6 O)": [2.63, 2.67]}}, "dipole_of_the_free_adsorbate_debye": 1.64, "shift_of_the_vacuum_level_on_adsorption_eV": -0.03, "moments_muB": {"free_adsorbate": 1.0, "clean_slab": 0.0, "slab_with_the_adsorbate": 1.0, "of_which_on_the_adsorbate_by_hirshfeld": 0.05, "largest_on_an_atom_of_the_slab": {"O": 0.75}}, "vibrations": {"about": "Harmonic and unscaled. The slab is fixed but for atoms bonded to the adsorbate (unless 6.5 or more times as heavy as their partner), so some modes are partly the slab's. The zero-point change is with all of it fixed. The adsorbed list has only modes with over 12% of their kinetic energy on the adsorbate. Modes against the surface are rough, and those under 100 cm⁻¹ aren't listed.", "free_per_cm": [3716], "adsorbed_per_cm": [3734, 870, 455, 406, 310, 259, 213, 185], "change_of_zero_point_energy_on_adsorption_eV": 0.13}, "other_relaxed_structures": [{"binding": "Its O is bonded to 2 Zr of the surface.", "closest_bonds": ["adsorbate O to surface Zr (which had bonds to 6 O), 2.15 Å", "adsorbate O to surface Zr (which had bonds to 5 O), 2.18 Å"], "energy_from_the_same_zero_eV": -2.5}], "structure": {"about": "In Å, from the slab's nearest atom, with z along the outward normal.", "cell_ang": [[10.255, 0.0, 0.0], [0.0, 10.464, 0.0], [0.0, 0.0, 27.0]], "adsorbate": ["O -2.49 0.16 -0.49", "H -2.06 0.39 0.35"], "nearest_atoms_of_the_slab": ["O 0.00 0.00 0.00", "Zr -3.99 1.53 -1.29", "Zr -0.87 -1.30 -1.46", "O -1.89 -0.34 -3.24", "O -4.68 -0.09 -2.37", "O -2.53 -2.44 -1.95", "O -2.63 2.74 -2.01", "O -0.01 2.74 -0.38", "O 0.57 -0.16 -2.56", "O -5.15 2.75 -0.33", "Zr 1.21 1.32 -1.21", "O -5.09 -2.57 -0.37", "O 0.12 -2.69 -0.37", "Zr -3.42 -1.61 -3.82"]}}, "orbital_levels_from_the_vacuum_eV": {"about": "A thin slab's edges differ from a thick crystal's, and may be those of either face. An empty level within 1.2 eV of the vacuum is left out.", "r²SCAN+rVV10": {"clean_slab_over_the_whole_zone": {"highest_filled": -7.34, "lowest_empty": -3.36}, "free_adsorbate": {"highest_filled": -7.69, "lowest_empty": -5.34}, "with_the_adsorbate_on_the_mesh": {"highest_filled": -7.32, "lowest_empty": -6.15, "shares_of_those_on_the_adsorbate": [0.0, 0.07]}}, "HSE06": {"clean_slab_over_the_whole_zone": {"highest_filled": -8.05, "lowest_empty": -2.99}, "free_adsorbate": {"highest_filled": -8.82, "lowest_empty": -4.72}, "with_the_adsorbate_on_the_mesh": {"highest_filled": -8.01, "lowest_empty": -5.62, "shares_of_those_on_the_adsorbate": [0.0, 0.06]}}}, "runs_below": "They are those on the slab with its adsorbate, and any that ran out of memory. The references' had like inputs, and are left out with their warnings. The first steps were stopped after six on purpose, which the DFT code can call a failure.", "run_times": ["search for poses with the learned potential PET-MAD-S 1.6.0 and D3 (98 atoms): 550 s on 16 vCPUs (Intel Xeon).", "r²SCAN+rVV10 first steps from several poses in the DFT code, 3 runs (98 atoms): 337 to 1,325 s each on 8 vCPUs (AMD EPYC, Intel Xeon).", "r²SCAN+rVV10 relaxation, 3 runs (98 atoms): 130 to 455 s each on 8 vCPUs (AMD EPYC, Intel Xeon).", "r²SCAN+rVV10 forces at displaced structures, for vibrations, in the DFT code (98 atoms): 1,872 s on 8 vCPUs (Intel Xeon).", "r²SCAN+rVV10 single point, 2 runs (98 atoms): 233 to 547 s each on 8 vCPUs (Intel Xeon).", "rev-vdW-DF2 and RPBE single points (98 atoms): 301 s on 8 vCPUs (Intel Xeon).", "HSE06 single point (98 atoms): 1,709 s on 8 vCPUs (Intel Xeon).", "run in the DFT code that needed more memory: 1,681 s on 8 vCPUs (Intel Xeon).", "ωB97M-V single point (98 atoms): 2,711 s on 16 vCPUs (AMD EPYC)."]}